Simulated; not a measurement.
{"formula": "Tl2AgInF6", "space_group": "Fm-3m", "property": "band gap", "method": {"name": "HSE06, without phonons or spin–orbit coupling, but for the values that name the coupling", "program": "dft", "known_error": "In our tests on ten halides of Tl or Pb, HSE06 without spin–orbit coupling missed the measured gap by 0.3 eV on average, either way."}, "notes": ["The change that spin–orbit coupling makes to the gap is from HSE06 made self-consistent with it.", "In our tests on five halides of Tl or Pb, HSE06's gap with the coupling was 0.4 to 1.0 eV narrower than the measured one."], "values": {"band_gap_eV": 3.88, "gap_type": "direct", "valence_top_at": "X", "conduction_bottom_at": "X", "least_direct_gap_eV": 3.88, "band_gap_with_spin_orbit_eV": 3.66, "least_direct_gap_with_spin_orbit_eV": 3.66}, "structure": {"cell": {"a": 8.891}, "sites": [["Tl", "8c", 0.25, 0.25, 0.25], ["Ag", "4a", 0, 0, 0], ["In", "4b", 0.5, 0.5, 0.5], ["F", "24e", 0.267, 0, 0]], "relaxed_in": "r²SCAN", "starting_structure": "a calculated one from the Alexandria database"}, "ground_state": {"method": "r²SCAN", "program": "dft", "energy_above_hull_meV_per_atom": 15, "band_gap_eV": 2.61, "band_gap_with_spin_orbit_eV": 2.4, "magnetic_order": "none"}, "notes_on_the_results": {"notes": ["The remaining notes are on the crystal's structure and ground state.", "The crystal lies 15 meV per atom above another structure of this formula, one from OQMD in space group R-3."]}, "run_times": {"this_property": ["HSE06 single point (10 atoms, 4×4×4 k-mesh): 5 s on 16 vCPUs (AMD EPYC).", "HSE06 single point with band energies (10 atoms, 3×3×3 k-mesh, bands at 1 k-point): 8 s on 16 vCPUs (Intel Xeon).", "HSE06+SOC single point with band energies (10 atoms, 3×3×3 k-mesh, bands at 1 k-point): 58 s on 16 vCPUs (Intel Xeon).", "Together these used 19 vCPU-minutes."]}}